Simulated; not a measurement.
{"formula": "C9H7AgN2", "space_group": "P2_1", "property": "point defect", "of": {"defect": "Ag vacancy", "site": ["Ag", "2a", 0.0096, -0.0092, 0.3781]}, "method": {"name": "r²SCAN+rVV10 supercell at one k-point, searched from several starting structures in PBEsol, corrected for its size, and set against HSE06's band edges", "program": "VASP 6.6.1, with our DFT code for the band edges and the permittivity, and pydefect 0.10.1 for the correction"}, "notes": ["Charges from +3 to −1 were calculated, in a supercell of 152 atoms whose images lie 11.8 Å apart. There, at one mean-value k-point, away from Γ, VASP relaxed 19 defect structures with PBEsol, and then, with r²SCAN+rVV10, the best at each charge that the defect held. A relaxation stops, often at its first step in the second functional, once it is predicted to gain under 4 meV more in the first or 8 meV in the second, and that gain is counted. One that runs out of steps may have up to 50 meV left. The size correction (after Kumagai and Oba) uses a static permittivity of 3.1 to 3.8 by axis. Of two sites it is on the one that is lowest at a charge of +1, by 0.00 eV in PBEsol. Its other charges were started only there, and on another site its levels may differ.", "The remaining notes are on the crystal's structure and ground state.", "The gap in r²SCAN+rVV10 is typically 20 to 30% too narrow, by our tests."], "caution": "Some of these results are doubtful; see the notes after them.", "structure": {"cell": {"a": 9.782, "b": 6.649, "c": 12.36, "beta": 102.23}, "sites": [["Ag", "2a", 0.0096, -0.0092, 0.3781], ["Ag", "2a", 0.0511, 0.0185, 0.8836], ["C", "2a", 0.013, 0.0152, 0.1258], ["C", "2a", 0.0429, 0.0083, 0.6285], ["C", "2a", 0.1378, 0.543, 0.9105], ["C", "2a", 0.1615, 0.4717, 0.3329], ["C", "2a", 0.1748, 0.4457, 0.445], ["C", "2a", 0.1925, 0.0442, 0.6396], ["C", "2a", 0.2141, 0.6477, 0.8444], ["C", "2a", 0.2097, 0.4721, 0.0135], ["C", "2a", 0.2205, 0.9902, 0.2301], ["C", "2a", 0.2327, 0.9841, 0.1214], ["C", "2a", 0.2621, 0.1852, 0.7159], ["C", "2a", 0.2685, 0.942, 0.5725], ["C", "2a", 0.3563, 0.6834, 0.8811], ["C", "2a", 0.3511, 0.5107, 0.0507], ["C", "2a", 0.4024, 0.2287, 0.7219], ["C", "2a", 0.409, 0.9852, 0.5789], ["C", "2a", 0.4255, 0.6172, 0.9852], ["C", "2a", 0.476, 0.1305, 0.6526], ["N", "2a", 0.0244, 0.5118, 0.2871], ["N", "2a", 0.0454, 0.4695, 0.4689], ["N", "2a", 0.082, 0.01, 0.2323], ["N", "2a", 0.1019, 0.0004, 0.056], ["H", "2a", 0.1612, 0.7026, 0.7637], ["H", "2a", 0.155, 0.3825, 0.0642], ["H", "2a", 0.2049, 0.2647, 0.7689], ["H", "2a", 0.2177, 0.8254, 0.5166], ["H", "2a", 0.2384, 0.4582, 0.2825], ["H", "2a", 0.2657, 0.4117, 0.5086], ["H", "2a", 0.3, 0.9835, 0.3053], ["H", "2a", 0.3243, 0.9696, 0.0865], ["H", "2a", 0.4117, 0.7657, 0.8279], ["H", "2a", 0.4036, 0.4568, 0.1315], ["H", "2a", 0.4538, 0.3408, 0.7803], ["H", "2a", 0.4148, 0.6656, 0.343], ["H", "2a", 0.4667, 0.904, 0.5267], ["H", "2a", 0.4642, 0.1489, -0.0152]], "relaxed_in": "r²SCAN+rVV10", "starting_structure": "a measured one from the Crystallography Open Database"}, "values": {"stable_charges": null, "transition_levels": null, "formation_energy_with_fermi_level_at_valence_band_top_eV": null, "formation_energy_with_fermi_level_in_mid_gap_eV": null}, "ground_state": {"method": "r²SCAN+rVV10", "program": "our DFT code", "energy_above_hull_meV_per_atom": 214, "magnetic_order": "none"}, "notes_on_the_results": {"notes": ["The band edges are HSE06's, by our DFT code, 3.8 eV apart. Aligned by the mean electrostatic potential, HSE06's valence-band top lies 0.34 eV below r²SCAN+rVV10's, and its conduction-band bottom 0.35 eV above r²SCAN+rVV10's, whose gap is 3.09 eV with the supercell's settings. Unless it is said below, a deep level stays put while those edges move, so its depth changes by that edge's shift.", "The defect's levels aren't settled, since at a charge of +3 a run didn't finish or didn't settle.", "The study goes on without counting those runs of the defect, so none of the numbers below is settled. That leaves no calculated state at a charge of +3, though one there may be stable. It may lie far lower, so any formation energy below may be far too high, and any charge beyond those that were calculated is a guess. As the Fermi level rises through the gap, the defect's charge goes from 0 to −1. (0/−1) lies 0.76 eV above the valence-band top and 3.01 eV below the conduction-band bottom. At a charge of 0 the hole has a wide orbital made of the band's own states, so that hole's energy is counted from the valence-band top, and moves with it from r²SCAN to HSE06. But one of the defect's orbitals is on the border between those that move with their band edge and those that don't, which leaves its acceptor level (between 0.76 and 1.10 eV above the valence-band top) and its deepest level (between 0.76 and 1.10 eV from the nearer band edge) unsettled.", "At a charge of 0, with one unpaired electron, its 2 nearest N (at first 2.08 Å away) move about 0.05 Å outwards. At a charge of −1, its 2 nearest N (at first 2.08 Å away) move about 0.1 Å outwards.", "Formation energy, not settled: 0.78 eV with the Fermi level in mid-gap (1.91 eV at the valence-band top and −1.11 eV at the conduction-band bottom), with a chemical potential, counted from the element at 0 K, of 0.00 eV for Ag, in equilibrium with elemental Ag, elemental C, solid CH₄ from the Materials Project and solid NH₃ from the Materials Project. By these energies the crystal can't form from H₂ and N₂ at 1000 K and 1 bar (−0.71 eV for H and −1.03 eV for N), so, of the growths that its competing phases allow, the one that needs the least of those gases is taken, whether or not it is the best. Where the energy is below zero, the defect would form until it had moved the Fermi level. These energies put the crystal 214 meV per atom above its competing phases of other formulas, so it is taken as level with them, which narrows the chemical potentials' range or fixes them.", "At a charge of 0 the defect can capture an electron from the conduction-band bottom, which frees 3.01 eV. Its luminescence isn't settled, since its level (0/−1) turns on whether one of its orbitals moves with a band edge, which is in doubt, so these numbers are only for information. The atoms then move, by 3.5 amu^½ Å in mass-weighted distance, and give 0.15 eV to phonons, so the emission peaks at 2.86 eV. Of that relaxation, 0.05 eV is the correction for the cell's size, mostly for the ions' polarisation beyond it. The motion and its forces are only those within the cell. By the forces that set off that motion, the phonons' mean energy is 126 meV, and so the Huang–Rhys factor is 1.2. That makes the band 0.32 eV wide at half its height in the cold, and 0.33 eV at 300 K. The two states' parabolas cross 13.6 eV up, which is the classical barrier to capture without light. Any error in HSE06's gap passes into these energies.", "At a charge of +3 at least one starting structure didn't settle, or rearranged the whole cell, and is left out.", "The remaining notes are on the crystal's structure and ground state.", "Its volume ends 9% smaller than in the measured structure from which it began. The calculation leaves out thermal and zero-point expansion."], "on_the_method": {"known_error": "This sort of defect wasn't checked systematically, but donors' levels deeper than 0.1 eV were 0.4 eV from measured ones on average, and anion vacancies' 0.6 eV; formation energies were 0.5 eV off for Schottky and Frenkel pairs, nearly all in halides, and a like calculation of neutral oxygen vacancies was 0.8 eV off."}}, "run_times": {"this_property": ["Our DFT code, r²SCAN single point, 2 runs (76 atoms): 14 s (18 k-points) and 25 s (48 k-points) on 16 vCPUs (AMD EPYC).", "Our DFT code, r²SCAN single point with band energies, 4 runs (76 atoms): from 16 s (30 k-points, bands at 4 k-points) to 39 s (18 k-points, bands at 38 k-points) on 16 vCPUs (AMD EPYC), summing to 1.9 min.", "Our DFT code, HSE06 single point with band energies (76 atoms, 8 k-points, bands at 2 k-points): 4.2 min on 32 vCPUs (AMD EPYC).", "Our DFT code, r²SCAN DFPT Γ-point phonons, permittivity and Born charges with their ground state (76 atoms, 18 k-points, further k-points of its own for the field's response): 7.0 min on 16 vCPUs (AMD EPYC).", "pydefect, finite-size charge corrections, 22 runs: 2 to 4 s each on 4 vCPUs (AMD EPYC), summing to 60 s.", "Its runs, timed or not, include those on the perfect crystal, and any on an element, but not those behind its hull of competing phases."]}}